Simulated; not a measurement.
{"formula": "Ca5Ge3F", "space_group": "I4/mcm", "property": "Bader charges", "method": {"name": "r²SCAN, with Bader's analysis of the density", "program": "our DFT code", "known_error": "In our tests on over 100 crystals, our DFT code's and VASP's mean charges of an element differed by 0.01 e in the median, and by about 0.3 e at most, in perchlorates, where our DFT code's match a calculation with all the electrons."}, "notes": ["Sites are numbered by element in the order of the structure's list, and are given only where an element's atoms differ by 0.05 e or more.", "A Bader charge is not an oxidation state: in a salt it's usually smaller, and in an alloy it also counts how the atoms share the space.", "Our own script averages the atoms' charges, and gives any maximum of the density on a bond between two like atoms of a non-metal or metalloid to those atoms.", "Electrons between the atoms, as in an electride, count as an atom's unless the density has a maximum there."], "caution": "The crystal's structure or ground state is in some doubt; see the notes after the results.", "values": {"mean_charges_e": {"Ca": 1.37, "Ge": -1.99, "F": -0.91}, "charges_of_unlike_sites_e": {"Ca1": 1.32, "Ca2": 1.39, "Ge1": -2.46, "Ge2": -1.75}, "mean_basin_volumes_Å3": {"Ca": 15.1, "Ge": 42.0, "F": 14.7}}, "structure": {"cell": {"a": 7.692, "c": 14.617}, "sites": [["Ca", "4c", 0, 0, 0], ["Ca", "16l", 0.1652, 0.6652, 0.1498], ["Ge", "4a", 0, 0, 0.25], ["Ge", "8h", 0.3833, 0.8833, 0], ["F", "4b", 0, 0.5, 0.25]], "relaxed_in": "r²SCAN", "starting_structure": "a calculated one from the Alexandria database"}, "ground_state": {"method": "r²SCAN", "program": "our DFT code", "energy_above_hull_meV_per_atom": 0, "magnetic_order": "ferromagnetic"}, "notes_on_the_results": {"notes": ["The remaining notes are on the crystal's structure and ground state.", "DFT often gives a metal weak moments that the real one lacks, so this one's may not be real."]}, "run_times": {"this_property": ["Our DFT code, r²SCAN single point with Bader charges (18 atoms, 200 k-points, spin-polarised): 1.8 min on 4 vCPUs (Intel Xeon 6975P-C)."]}}